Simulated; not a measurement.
{"formula": "WO(SO4)2", "space_group": "P2_1/c", "property": "band gap under pressure", "method": {"name": "r²SCAN+rVV10, from cells of slightly less and more volume with the shape and atoms relaxed, at 0 K", "program": "dft", "known_error": "In our tests of r²SCAN on nine mostly stiff crystals without moments, the gap's dE/d ln V was on average 1.0 eV from the measured one and its dE/dP 7 meV per GPa, though a soft crystal's error per GPa can be many times that."}, "notes": ["Its molecules, chains or layers are only weakly bound to one another, so the modulus, and any slope per GPa, is rough.", "The slopes leave out spin–orbit coupling, which can change them.", "The remaining notes are on the crystal's structure and ground state.", "In a wide-gap oxide of Ti, V, Nb, Ta, Mo or W, the gap in r²SCAN+rVV10 is typically 0 to 15% below the measured edge of absorption, by our tests.", "With spin–orbit coupling a gap in r²SCAN+rVV10 is usually too narrow, so it needn't be nearer the real one than the gap without."], "caution": "Some of these results are doubtful; see the notes after them.", "structure": {"cell": {"a": 7.429, "b": 11.686, "c": 8.97, "beta": 124.24}, "sites": [["W", "4e", 0.1699, 0.1476, 0.2518], ["S", "4e", 0.0477, 0.6725, 0.0868], ["S", "4e", 0.3146, 0.5255, 0.6395], ["O", "4e", 0.0295, 0.7489, 0.7127], ["O", "4e", 0.059, 0.0683, 0.3919], ["O", "4e", 0.1152, 0.2124, 0.6032], ["O", "4e", 0.1481, 0.5925, 0.484], ["O", "4e", 0.2535, 0.5203, 0.7778], ["O", "4e", 0.2592, 0.6577, 0.1283], ["O", "4e", 0.2733, 0.1023, 0.0912], ["O", "4e", 0.4043, 0.1962, 0.4315], ["O", "4e", 0.4703, 0.0621, 0.7884]], "relaxed_in": "r²SCAN+rVV10", "starting_structure": "a measured one from the Crystallography Open Database"}, "values": {"gap_slope_with_pressure_meV_per_GPa": 25.0, "gap_slope_with_log_volume_eV": -0.42, "least_direct_gap_slope_with_log_volume_eV": -0.4, "hydrostatic_bulk_modulus_GPa": 17.0}, "ground_state": {"method": "r²SCAN+rVV10", "program": "dft", "energy_above_hull_meV_per_atom": 0, "band_gap_eV": 4.23, "band_gap_with_spin_orbit_eV": 4.12, "magnetic_order": "none"}, "notes_on_the_results": {"notes": ["With 2% less and more volume (steps of 0.02 in ln V), and the shape and atoms relaxed, the pressure changes by +0.37 and −0.30 GPa, which is a bulk modulus of 17.0 GPa. Each 1% of volume changes a by 0.52%, b by 0.43% and c by 0.24%, and the angles too.", "The r²SCAN+rVV10 gap changes by +10 meV when squeezed and by −7 meV when stretched, so dE/d ln V is −0.42 eV and dE/dP is 25.0 meV per GPa.", "The least direct gap changes by +9 meV when squeezed and by −7 meV when stretched, so its dE/d ln V is −0.40 eV and its dE/dP is 23.5 meV per GPa.", "A slope of under 1 eV in the volume is within the method's error, so even its sign is unsure.", "The remaining notes are on the crystal's structure and ground state.", "The ground state's band edges weren't searched for again with spin–orbit coupling, so its gap with that may be too wide."]}, "run_times": {"this_property": ["r²SCAN+rVV10 relaxation in a fixed cell, 9 runs (48 atoms, 60 k-points): from 32 s (1 step) to 1.9 min (7 steps) on 16 vCPUs (AMD EPYC), summing to 11 min.", "r²SCAN+rVV10 single point with band energies, 3 runs (48 atoms, 20 k-points, bands at 18 k-points): 15 to 21 s each on 16 vCPUs (AMD EPYC), summing to 54 s.", "Together these used 3.2 vCPU-hours."]}}